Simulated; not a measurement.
{"formula": "Y2Pd4Al3", "space_group": "Cmce", "property": "electric field gradients and quadrupole couplings", "method": {"name": "r²SCAN", "program": "our DFT code", "known_error": "In our tests on 74 crystals, 83 quadrupole couplings of various elements lay typically 10% from the measured ones, and within 25% four times in five, though small ones can be far off."}, "notes": ["The gradients are for atoms at rest. Vzz is the tensor's principal value of largest size. A coupling is the size of eQVzz/h, for the isotope's tabulated quadrupole moment Q (Stone, IAEA, INDC(NDS)-0833, 2021). A site's number counts its element's sites in the structure's order."], "caution": "Some of these results are doubtful; see the notes after them.", "structure": {"cell": {"a": 5.562, "b": 15.29, "c": 7.571}, "sites": [["Y", "8f", 0, 0.1078, 0.4143], ["Pd", "8e", 0.25, 0.4371, 0.25], ["Pd", "8f", 0, 0.1829, 0.0203], ["Al", "4a", 0, 0, 0], ["Al", "8e", 0.25, 0.2703, 0.25]], "relaxed_in": "r²SCAN", "starting_structure": "a calculated one from the Alexandria database"}, "values": {"sites": {"Y": {"Vzz_1e21_V_per_m2": 3.32, "asymmetry": 0.06}, "Pd1": {"Vzz_1e21_V_per_m2": 7.9, "asymmetry": 0.62, "isotope": "105Pd", "quadrupole_coupling_size_MHz": 126, "highest_NQR_line_MHz": 35.5}, "Pd2": {"Vzz_1e21_V_per_m2": -4.64, "asymmetry": 0.7, "isotope": "105Pd", "quadrupole_coupling_size_MHz": 74.1, "highest_NQR_line_MHz": 20.6}, "Al1": {"Vzz_1e21_V_per_m2": 2.13, "asymmetry": 0.45, "Vzz_axis": "at 89° to its shortest bond (to Pd)", "isotope": "27Al", "quadrupole_coupling_size_MHz": 7.56, "highest_NQR_line_MHz": 2.19}, "Al2": {"Vzz_1e21_V_per_m2": 1.41, "asymmetry": 0.55, "Vzz_axis": "towards a neighbouring Al", "isotope": "27Al", "quadrupole_coupling_size_MHz": 4.99, "highest_NQR_line_MHz": 1.42}}}, "ground_state": {"method": "r²SCAN", "program": "our DFT code", "energy_above_hull_meV_per_atom": 6, "magnetic_order": "none"}, "notes_on_the_results": {"notes": ["By Löwdin's projections, Al1's p orbital along the axis of Vzz holds 0.79 electrons, and the two across it 0.85 each on average; Al2's p orbital along the axis of Vzz holds 0.70 electrons, and the two across it 0.83 each on average. These counts move charge from anions to cations, so they compare only between sites with like neighbours, and to about 0.03 electron. In our tests an imbalance of under 0.2 electron followed the gradient poorly.", "The gradient at Pd1 and Pd2 is what is left of large parts that cancel. In our repeats of gradients over 0.3 × 10²¹ V/m² that passed our other checks, our DFT code's and VASP's sizes differed by over a quarter at 3 of 36 sites of Pd and 12 of 55 of Pt.", "At Y, Pd1 and Pd2, a coarser mesh of k-points may change the gradient by up to a quarter, or by 0.04 × 10²¹ V/m² where it is small."]}, "run_times": {"this_property": ["Our DFT code, r²SCAN single point with electric field gradients, 2 runs (18 atoms): 16 s (320 k-points) and 20 s (672 k-points) on 16 vCPUs (AMD EPYC).", "Our DFT code, r²SCAN single point (18 atoms, 320 k-points): 24 s on 16 vCPUs (AMD EPYC).", "Together these used 16 vCPU-minutes."]}}